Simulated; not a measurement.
{"formula": "PtTeSe", "space_group": "P3m1", "property": "relaxed structure and formation energy", "method": {"name": "r²SCAN+rVV10", "program": "our DFT code", "known_error": "On layered crystals in our tests, it missed measured formation enthalpies by 0.08 eV per atom and volumes by 1.9% on average. Its competing phases and elements may have used one too. Put on one zero, their energies agreed within 0.13 meV per atom in nine of ten, but about one magnetic run in fifty ended in another state."}, "notes": ["A learned potential took the relaxation's first steps, and DFT finished it. No distortion of lower symmetry was looked for, except any that an order of spins or orbitals brings, so the crystal may be unstable against one.", "The values with spin–orbit coupling rest on a further run, with no atom moved. All the others leave it out. In our tests on six compounds, our DFT code and VASP differed by 0.01 eV per atom on average in the coupling's effect on the formation energy.", "The hull is built from a list of measured and predicted phases of these elements, in the same method. Most of those were relaxed by a learned potential and then loosely by DFT, which in a few left the potential's cell as it was.", "In our tests the cohesive energies of 22 transition metals missed by 0.4 eV per atom on average, and a compound carries its elements' errors in proportion.", "The states at the Fermi level are averaged over about 0.1 eV.", "The formation energy is relative to fcc Pt, trigonal Te and trigonal Se.", "Our list of phases has no other structure of this formula, so none was compared.", "The relaxed crystal is itself among the listed phases, one from the Materials Project."], "structure": {"cell": {"a": 3.905, "c": 5.142}, "sites": [["Pt", "1a", 0, 0, 0], ["Te", "1b", "1/3", "2/3", 0.2698], ["Se", "1c", "2/3", "1/3", 0.7543]], "relaxed_in": "r²SCAN+rVV10", "before_relaxation": {"source": "a calculated one from the Materials Project", "space_group": "P3m1", "cell": {"a": 3.908, "c": 5.342}, "sites": [["Pt", "1a", 0, 0, 0], ["Te", "1b", "1/3", "2/3", 0.2601], ["Se", "1c", "2/3", "1/3", 0.7624]]}}, "values": {"formation_energy_eV_per_atom": -0.42, "energy_above_hull_meV_per_atom": 14, "cohesive_energy_eV_per_atom": 4.2, "band_gap_eV": 0.0, "states_at_fermi_level_per_eV_per_atom": 0.3, "unenhanced_sommerfeld_coefficient_mJ_per_K2_per_mol_of_atoms": 0.7, "density_g_per_cm3": 9.82, "volume_Å3_per_atom": 22.63, "magnetic_order": "none", "formation_energy_with_spin_orbit_eV_per_atom": -0.402, "band_gap_with_spin_orbit_eV": 0.0, "states_at_fermi_level_with_spin_orbit_per_eV_per_atom": 0.3, "dimensions_of_bonding": 2, "is_polar": true, "nearest_neighbours_Å": {"Pt–Se": 2.58, "Pt–Te": 2.65}, "neighbours": {"Pt": "3 Se at 2.58 Å and 3 Te at 2.65 Å [PtSe₃Te₃ octahedron, angles 83 to 98°]", "Te": "3 Pt at 2.65 Å", "Se": "3 Pt at 2.58 Å"}, "shortest_distances_of_other_pairs_Å": {"Pt–Pt": 3.91}, "lowest_mixture_of_other_formulas": [{"formula": "PtSe2", "space_group": "P-3m1", "share_of_atoms": 0.5, "formation_energy_eV_per_atom": -0.443, "structure_is_from": "the Materials Project"}, {"formula": "PtTe2", "space_group": "P-3m1", "share_of_atoms": 0.5, "formation_energy_eV_per_atom": -0.427, "structure_is_from": "the Materials Project"}], "energy_above_that_mixture_meV_per_atom": 14}, "notes_on_the_results": {"notes": ["Through its 3 Te and 3 Se, Pt shares edges with 6 Pt.", "The strongest bonds, judged by their lengths, form layers, and the shortest contact between those is Te–Se at 3.36 Å.", "No lower state came from starting with parallel spins.", "Its electrons could fill whole bands, but these overlap the next by at least 1.32 eV."]}, "run_times": {"relaxation_and_ground_state": ["Our DFT code, r²SCAN+rVV10 single point, 4 runs (3 atoms): from 8 s (486 k-points, light settings) to 11 s (486 k-points, spin-polarised, light settings) on 4 vCPUs (AMD EPYC), summing to 39 s.", "Our DFT code, r²SCAN+rVV10 relaxation, 2 runs (3 atoms, 700 k-points): 11 s (2 steps) and 25 s (8 steps) on 4 vCPUs (AMD EPYC).", "Our DFT code, r²SCAN+rVV10 relaxation (3 atoms, 3,757 k-points, 6 steps): 21 s on 16 vCPUs (AMD EPYC).", "Our DFT code, r²SCAN+rVV10 single point with band energies (3 atoms, 800 k-points, bands at 406 k-points): 20 s on 4 vCPUs (AMD EPYC).", "Our DFT code, r²SCAN+rVV10 single point with density of states (3 atoms, 2,304 k-points): 27 s on 4 vCPUs (AMD EPYC).", "Our DFT code, r²SCAN+rVV10+SOC single point with density of states (3 atoms, 2,304 k-points): 18 s on 16 vCPUs (AMD EPYC).", "Together these used 19 vCPU-minutes."]}}